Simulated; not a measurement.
{"formula": "Na5Ni6O12", "space_group": "P1", "property": "refractive index and optical absorption", "method": {"name": "r²SCAN+U by independent particles, moved to HSE06's gap, without excitons, local fields, phonons or spin–orbit coupling", "program": "dft", "known_error": "We have no test on magnets, and in our tests on 54 other crystals with direct gaps over 1.2 eV, it missed the refractive index measured below the gap by 3% on average."}, "notes": ["HSE06 can hold up moments and open a false gap in a compound that is really a metal, as many with one d electron or a mixed valence are.", "The onsets share the error of HSE06's gap. In our tests on 44 magnetic insulators of 3d metals, HSE06 missed the measured gap, mostly an edge of absorption, by 0.7 eV on average, and was usually too wide.", "The remaining notes are on the crystal's structure and ground state.", "In our tests on oxides, the gap in r²SCAN with a U missed measured ones by 0.5 eV on average, and was about as often too wide as too narrow.", "r²SCAN+U can choose the wrong magnetic order, or give one to a crystal that really has none.", "With a U, an order of the d orbitals can distort a crystal far more than it really does."], "caution": "Some of these results are doubtful; see the notes after them.", "values": {"refractive_index_at_long_wavelengths": 2.34, "electronic_permittivity": 5.47, "refractive_index_at_589_nm": 2.68, "refractive_index_at_589_nm_by_polarisation": {"at 41° from b": 2.24, "at 17° from a": 2.85, "at 44° from c": 2.9}, "birefringence_at_long_wavelengths": 0.497, "birefringence_at_589_nm": 0.658, "abbe_number": null, "onset_of_direct_absorption_at_1_per_μm_eV": 2.11, "onset_above_band_gap_eV": 0.19, "onset_of_direct_absorption_at_10_per_μm_eV": 3.44, "direct_absorption_at_589_nm_per_μm": 0.93, "efficiency_of_an_ideal_solar_cell_0.5_μm_thick_by_direct_absorption_percent": 18.6}, "structure": {"cell": {"a": 5.922, "b": 6.796, "c": 6.842, "alpha": 66.54, "beta": 76.74, "gamma": 67.33}, "sites": [["Na", "1a", 0, 0, 0], ["Na", "1a", 0.156, 0.3674, 0.6405], ["Na", "1a", 0.341, 0.685, 0.3158], ["Na", "1a", 0.5153, 0.0141, 0.9851], ["Na", "1a", 0.6772, 0.372, 0.6351], ["Ni", "1a", 0.0864, 0.1908, 0.3157], ["Ni", "1a", 0.2548, 0.521, 0.9822], ["Ni", "1a", 0.4173, 0.8578, 0.6491], ["Ni", "1a", 0.5891, 0.1862, 0.3133], ["Ni", "1a", 0.7592, 0.5201, 0.9806], ["Ni", "1a", 0.9193, 0.8565, 0.6469], ["O", "1a", 0.0466, 0.0864, 0.6176], ["O", "1a", 0.1293, 0.2894, 0.0141], ["O", "1a", 0.2254, 0.4111, 0.2821], ["O", "1a", 0.2915, 0.6303, 0.6783], ["O", "1a", 0.389, 0.7444, 0.956], ["O", "1a", 0.4136, 0.9852, 0.3427], ["O", "1a", 0.545, 0.087, 0.6146], ["O", "1a", 0.6289, 0.2923, 0.0122], ["O", "1a", 0.7541, 0.3929, 0.2858], ["O", "1a", 0.7817, 0.6362, 0.679], ["O", "1a", 0.8887, 0.744, 0.9466], ["O", "1a", 0.958, 0.967, 0.3467]], "relaxed_in": "r²SCAN+U (U = 2.4 eV on Ni)", "starting_structure": "a calculated one from the Materials Project"}, "ground_state": {"method": "r²SCAN+U", "program": "dft", "energy_above_hull_meV_per_atom": 6, "magnetic_order": "ferrimagnetic", "kind_of_order_is_decided_in_this_method": false}, "notes_on_the_results": {"notes": ["Every transition is moved up by 1.40 eV, which makes the least direct gap 2.04 eV, as in HSE06. The band gap in HSE06 is 1.92 eV, and without phonons nothing is absorbed between the two. The calculated cell is nearly 6 copies of a smaller one, whose bands it folds together, so the least direct gap here may be an indirect gap of that smaller cell.", "The transition across r²SCAN+U's least direct gap, at Γ in this cell's folded zone, is forbidden or nearly so: its Kane energy 2|p|²/m is under 0.01 eV. The first transition at that point whose mean Kane energy is 1 eV or more lies 2.30 eV higher.", "Some polarisation reaches 1 per μm at 2.06 eV, and at 2.29 eV all of them do, a spread of 0.23 eV. The first polarisation lies at 41° from c and the last at 25° from b, 84° apart.", "Up to 9 eV, the mean ε₂, smoothed by 0.1 eV, has peaks of 8.2 at 4.2 eV and 6.8 at 5.4 eV.", "Light of 589 nm lies above the direct gap, so the index there is the real part of a complex one, which we haven't tested and which can change fast with the wavelength. The mean index rises by 0.0707 from 656 to 486 nm, for an Abbe number of 23.8, which doesn't count, since the crystal absorbs at or near those wavelengths.", "Sunlight (AM1.5G) offers 16.5 mA/cm² above the band gap of 1.92 eV, of which a film 500 nm thick on a mirror, with no reflection at its front, absorbs 12.5 by direct transitions. With only the radiative loss of a perfect absorber with that gap, a film's efficiency would be 18.6%. That is as uncertain as the absorption near the edge.", "The shift exceeds the gap that it corrects, so the strength of the absorption near the edge is uncertain. Where that absorption is strong, the index is uncertain too, even at long wavelengths. In a magnet one shift for all transitions is crude, and those within an ion's own shell, which colour many such crystals, are missing.", "The remaining notes are on the crystal's structure and ground state.", "The crystal's relaxation began in space group P-1 with 23 atoms in the primitive cell, and didn't keep that symmetry.", "Against the structure on which the magnetic orders were first compared, the lowest one's relaxation shifts atoms by up to 0.12 Å."]}, "run_times": {"this_property": ["HSE06 single point with band energies (23 atoms, 36 k-points, bands at 8 k-points, spin-polarised): 3.2 min on 16 vCPUs (Intel Xeon).", "r²SCAN+U single point with independent-particle optics (23 atoms, 1,000 k-points, 201 bands, k·p interpolation between the k-points, spin-polarised): 10 min on 32 vCPUs (Intel Xeon).", "r²SCAN+U single point with independent-particle optics (23 atoms, 1,000 k-points, 1 k-point for the optics, 59 empty bands, spin-polarised): 15 min on 32 vCPUs (Intel Xeon).", "Together these used 14 vCPU-hours."]}}